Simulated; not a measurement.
{"formula": "ZnCoPdO4", "space_group": "Imma", "property": "phonon spectrum", "method": {"name": "harmonic phonons by finite displacements in r²SCAN+U", "program": "The DFT code for the forces and phonopy 4.13 for the interpolation, with our own scripts for the force constants and sums", "known_error": "In our tests of r²SCAN on magnetic insulators, mostly with a U, the highest optical frequency at Γ, without any longitudinal shift, was typically 1% from the measured one and at worst 35% (17 crystals), and the entropy, which lacks the spins' part, up to 22% too low (4)."}, "notes": ["The force constants are from frozen waves at 6 distinct wavevectors, on a superlattice that is at least 11 Å across.", "Its magnetic state has less symmetry than its space group, as has any distortion that comes with it, which can split modes, and where it makes two kinds of one named point, the softer is listed.", "The sums over the modes are given whether or not the crystal survives to each temperature, and leave out anharmonicity, thermal expansion and the spins' part.", "An instability between the calculated wavevectors could be missed, as could a weak one to a uniform strain.", "The Debye temperature is that of a Debye spectrum with the same mean frequency, and can lie far from the usual one, which rests on the sound waves.", "The dispersion's lines are in the reciprocal axes of the conventional cell, and run from Γ up to the wave that doubles the primitive cell. A point with * is interpolated, which is least sure for the lowest branches, and can make a real mode imaginary. The moments make some equivalent directions unlike. Each line is only one of those, and its indices don't say which. Without the LO–TO splitting, its longitudinal modes may be too low at ζ = 0, and any interpolated point is less sure.", "Wavevectors q are in the reciprocal axes of the conventional cell.", "The remaining notes are on the crystal's structure and ground state.", "In our tests on oxides, the gap in r²SCAN with a U missed measured ones by 0.5 eV on average, and was about as often too wide as too narrow.", "r²SCAN+U can choose the wrong magnetic order, or give one to a crystal that really has none."], "caution": "Some of these results are doubtful; see the notes after them.", "values": {"has_imaginary_modes": false, "highest_frequency_cm-1": 650, "optical_frequencies_at_gamma_cm-1": [131, 139, 149, 160, 163, 167, 168, 169, 175, 205, 245, 252, 282, 284, 292, 306, 325, 350, 371, 424, 433, 434, 453, 461, 475, 476, 478, 495, 511, 518, 525, 534, 545, 571, 572, 579, 588, 620, 624], "frequencies_at_zone_boundary_cm-1": {"q = (1/2, 0, 1/2)": [75, 79, 112, 113, 136, 161, 167, 168, 168, 172, 186, 194, 226, 241, 241, 272, 284, 299, 333, 343, 368, 380, 396, 428, 444, 447, 454, 463, 486, 486, 516, 517, 521, 527, 531, 540, 545, 562, 578, 590, 612, 650], "q = (0, 1/2, 1/2)": [84, 96, 105, 108, 133, 147, 155, 159, 182, 186, 191, 206, 213, 229, 242, 246, 251, 309, 321, 338, 350, 370, 396, 413, 451, 462, 462, 480, 487, 495, 506, 516, 530, 534, 541, 545, 562, 569, 588, 604, 606, 637], "q = (0, 0, 1)": [94, 107, 108, 122, 130, 159, 160, 164, 185, 193, 195, 196, 202, 219, 221, 269, 290, 316, 321, 329, 358, 397, 403, 412, 432, 458, 462, 464, 464, 489, 494, 500, 528, 532, 537, 550, 564, 570, 572, 590, 618, 626], "q = (1/2, 1/2, 0)": [105, 107, 127, 127, 143, 143, 155, 160, 183, 185, 206, 206, 220, 221, 240, 240, 277, 279, 330, 330, 389, 390, 399, 399, 438, 439, 479, 480, 489, 490, 517, 517, 527, 527, 546, 547, 565, 565, 596, 596, 600, 601]}, "dispersion_cm-1": {"(ζ, 0, 0)": {"ζ = 0": [0, 0, 0, 131, 139, 149, 160, 163, 167, 168, 169, 175, 205, 245, 252, 282, 284, 292, 306, 325, 350, 371, 424, 433, 434, 453, 461, 475, 476, 478, 495, 511, 518, 525, 534, 545, 571, 572, 579, 588, 620, 624], "ζ = 1/2*": [79, 92, 115, 127, 134, 146, 159, 169, 176, 178, 181, 190, 205, 260, 265, 266, 269, 298, 333, 339, 369, 393, 397, 419, 444, 449, 454, 470, 477, 482, 509, 517, 522, 526, 539, 541, 549, 564, 578, 588, 622, 637], "ζ = 1": [94, 107, 108, 122, 130, 159, 160, 164, 185, 193, 195, 196, 202, 219, 221, 269, 290, 316, 321, 329, 358, 397, 403, 412, 432, 458, 462, 464, 464, 489, 494, 500, 528, 532, 537, 550, 564, 570, 572, 590, 618, 626]}, "(0, ζ, 0)": {"ζ = 0": [0, 0, 0, 131, 139, 149, 160, 163, 167, 168, 169, 175, 205, 245, 252, 282, 284, 292, 306, 325, 350, 371, 424, 433, 434, 453, 461, 475, 476, 478, 495, 511, 518, 525, 534, 545, 571, 572, 579, 588, 620, 624], "ζ = 1/2*": [69, 94, 126, 127, 133, 152, 155, 156, 157, 178, 194, 215, 218, 233, 237, 242, 256, 308, 317, 336, 353, 368, 398, 413, 450, 463, 467, 480, 486, 491, 512, 522, 531, 534, 547, 547, 548, 579, 584, 593, 615, 628], "ζ = 1": [94, 107, 108, 122, 130, 159, 160, 164, 185, 193, 195, 196, 202, 219, 221, 269, 290, 316, 321, 329, 358, 397, 403, 412, 432, 458, 462, 464, 464, 489, 494, 500, 528, 532, 537, 550, 564, 570, 572, 590, 618, 626]}, "(0, 0, ζ)": {"ζ = 0": [0, 0, 0, 131, 139, 149, 160, 163, 167, 168, 169, 175, 205, 245, 252, 282, 284, 292, 306, 325, 350, 371, 424, 433, 434, 453, 461, 475, 476, 478, 495, 511, 518, 525, 534, 545, 571, 572, 579, 588, 620, 624], "ζ = 1/2*": [56, 65, 110, 111, 137, 151, 153, 164, 168, 173, 174, 200, 211, 232, 234, 279, 301, 302, 307, 336, 341, 373, 423, 427, 437, 444, 461, 469, 472, 484, 495, 506, 522, 523, 527, 562, 565, 571, 578, 590, 615, 629], "ζ = 1": [94, 107, 108, 122, 130, 159, 160, 164, 185, 193, 195, 196, 202, 219, 221, 269, 290, 316, 321, 329, 358, 397, 403, 412, 432, 458, 462, 464, 464, 489, 494, 500, 528, 532, 537, 550, 564, 570, 572, 590, 618, 626]}}, "density_of_states": {"bin_width_cm-1": 40, "percent_of_modes": [0, 2, 5, 10, 10, 7, 5, 5, 5, 4, 6, 8, 9, 11, 8, 5, 0]}, "mean_frequency_cm-1": 357, "mean_frequency_by_element_cm-1": {"Zn": 176, "Co": 221, "Pd": 266, "O": 459}, "debye_temperature_of_the_mean_frequency_K": 685, "widest_gap_cm-1": 0, "zero_point_energy_meV_per_atom": 66.4, "vibrational_free_energy_meV_per_atom": {"50 K": 66, "100 K": 65, "200 K": 57, "298 K": 42, "600 K": -41, "1000 K": -207}, "vibrational_entropy_J_per_K_mol_atoms": {"50 K": 0.9, "100 K": 4.0, "200 K": 11.6, "298 K": 18.4, "600 K": 33.4, "1000 K": 45.6}, "isochoric_heat_capacity_J_per_K_mol_atoms": {"50 K": 2.3, "100 K": 7.2, "200 K": 14.9, "298 K": 19.1, "600 K": 23.2, "1000 K": 24.3}, "isochoric_specific_heat_at_298_K_J_per_g_K": 0.454, "mean_on_site_force_constant_N_per_m": {"Zn": 148, "Co": 203, "Pd": 584, "O": 213}, "rms_displacement_along_one_axis_at_298_K_Å": {"Zn": 0.078, "Co": 0.072, "Pd": 0.056, "O": 0.074}, "rms_displacement_along_one_axis_at_0_K_Å": {"Zn": 0.041, "Co": 0.04, "Pd": 0.029, "O": 0.052}, "rms_displacement_by_axis_at_298_K_Å": {"Zn": {"a": 0.086, "b": 0.072, "c": 0.076}, "Co": {"a": 0.073, "b": 0.071, "c": 0.073}, "Pd": {"a": 0.058, "b": 0.052, "c": 0.056}, "O": {"a": 0.077, "b": 0.071, "c": 0.075}}}, "structure": {"cell": {"a": 5.86, "b": 6.039, "c": 8.673}, "sites": [["Zn", "4e", 0, 0.25, 0.6458], ["Co", "4c", 0.25, 0.25, 0.25], ["Pd", "4a", 0, 0, 0], ["O", "8h", 0, 0.0177, 0.2311], ["O", "8i", 0.2296, 0.25, 0.0001]], "relaxed_in": "r²SCAN+U (U = 2.3 eV on Co)", "starting_structure": "a calculated one from the Alexandria database"}, "ground_state": {"method": "r²SCAN+U", "program": "dft", "energy_above_hull_meV_per_atom": 53, "magnetic_order": "antiferromagnetic"}, "notes_on_the_results": {"notes": ["With so small a gap the electrons are smeared by 0.15 eV, as a metal's are, which can put some of them across it.", "The band gap in r²SCAN+U is too small for Born charges, so the LO–TO splitting is left out near Γ, and the top of each band of modes may be too low. So may the highest frequency, and any gap between the bands may be too wide or not be real.", "The zone's boundary is listed only where a wave doubles the cell. The softest mode there has 45% of its kinetic energy on Pd, 22% on O, 19% on Zn and 14% on Co.", "The spectrum has no gap wider than 6 cm⁻¹.", "The forces are those of its calculated antiferromagnetic order at 0 K."]}, "run_times": {"this_property": ["r²SCAN+U single point, 193 runs (spin-polarised): from 62 s (28 atoms, 144 k-points) to 5.1 min (56 atoms, 72 k-points) on 16 vCPUs, summing to 8.4 h.", "phonopy, phonon spectrum and thermal properties from given force constants (14 atoms): 2 s on 4 vCPUs (AMD EPYC).", "phonopy, phonon density of states from given force constants (14 atoms): 2 s on 4 vCPUs (AMD EPYC).", "phonopy, phonon dispersion from given force constants (14 atoms): 2 s on 4 vCPUs (AMD EPYC).", "Together these used 134 vCPU-hours."]}}